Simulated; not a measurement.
{"formula": "LaVO4", "space_group": "P2_1/c", "property": "the optical frequencies, with the atoms that move in each", "method": {"name": "lattice dynamics at Γ, starting from the crystal as relaxed in PBE0", "program": "our DFT code", "run_in": "PBE0", "as_run": ["Our DFT code calculated the vibrations at Γ by perturbation theory in PBE0, for the relaxed crystal. The force constants come from a coarser k-mesh than usual, and are corrected by the change that r²SCAN shows between the two."], "in_general": "The harmonic frequencies at the zone centre of the primitive cell are calculated in the ground state's own method and magnetic order, for a metal or an insulator. They leave out the longitudinal shift, anharmonicity and the rest of the zone, so they can't show that a crystal is stable. Against 15 or more crystals' measurements, r²SCAN's and HSE06's highest frequency was typically 2 or 3% off, more if soft. Our DFT code gives the force constants, or VASP the forces on displaced atoms, from which our own scripts take them. The scripts impose the crystal's symmetry and the acoustic sum rule, and find the modes."}, "notes": ["Our DFT code calculated the vibrations at Γ by perturbation theory in PBE0, for the relaxed crystal. The force constants come from a coarser k-mesh than usual, and are corrected by the change that r²SCAN shows between the two."], "values": {"lowest_optical_vibration_at_Γ_in_cm⁻¹": 70, "highest_vibration_at_Γ_without_the_longitudinal_shift_in_cm⁻¹": 922}, "structure": {"cell": {"a": 6.71, "b": 7.284, "c": 8.391, "beta": 125.58}, "sites": [["La", "4e", 0.1796, 0.1549, 0.2794], ["V", "4e", 0.312, 0.6633, 0.1986], ["O", "4e", 0.1126, 0.6579, 0.6142], ["O", "4e", 0.1788, 0.002, 0.7522], ["O", "4e", 0.3444, 0.6028, 0.0214], ["O", "4e", 0.3953, 0.2178, 0.1188]], "relaxed_in": "PBE0", "starting_structure": "a measured one from the Crystallography Open Database"}, "notes_on_the_results": {"notes": ["Optical vibrations at Γ in cm⁻¹, each with the element that has the largest share of its kinetic energy: 70 (73% La), 72 (78% La), 81 (80% La), 89 (62% La), 91 (76% La), 102 (81% La), 103 (44% O), 106 (89% La), 115 (72% La), 125 (69% O), 129 (67% La), 134 (56% O), 140 (49% O), 147 (78% O), 152 (50% O), 153 (47% O), 155 (58% O), 156 (89% O), 165 (43% La), 168 (39% O), 170 (56% O), 184 (51% O), 191 (81% O), 195 (81% O), 197 (56% O), 219 (87% O), 223 (78% O), 224 (67% O), 228 (89% O), 238 (84% O), 248 (79% O), 253 (97% O), 258 (94% O), 301 (88% O), 304 (93% O), 315 (84% O), 320 (94% O), 338 (86% O), 339 (94% O), 355 (94% O), 360 (87% O), 374 (95% O), 374 (95% O), 393 (96% O), 400 (86% O), 404 (89% O), 410 (89% O), 432 (81% O), 435 (93% O), 442 (73% O), 446 (92% O), 448 (78% O), 489 (80% O), 789 (64% O), 792 (65% O), 794 (63% O), 812 (64% O), 814 (63% O), 816 (67% O), 835 (68% O), 844 (70% O), 858 (68% O), 867 (73% O), 870 (67% O), 891 (81% O), 897 (99% O), 910 (91% O), 912 (98% O), 922 (84% O). In a polar crystal these are the transverse frequencies.", "Each element's frequency in cm⁻¹, if one of its atoms moved in every primitive cell, all in step, with the other atoms held, as a root mean square over sites and directions: La 127, V 529 and O 501. The root mean square of all the frequencies at Γ, with the three acoustic ones as zero, is 465 cm⁻¹."]}, "run_times": {"this_calculation": ["Our DFT code, PBE0 DFPT Γ-point phonons with their ground state (24 atoms, 12 k-points): 54 min on 16 vCPUs (Intel Xeon).", "Our DFT code, r²SCAN DFPT Γ-point phonons with their ground state, 2 runs (24 atoms): 29 s (12 k-points) and 53 s (36 k-points) on 16 vCPUs.", "Together these used 15 vCPU-hours."]}}